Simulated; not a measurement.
{"formula": "K2Zn(H2P2O7)2·2H2O", "space_group": "P-1", "property": "point defect", "of": {"defect": "Li on Zn's site"}, "method": {"name": "HSE06 supercell at one k-point, with the atoms held where r²SCAN left them after a search in PBEsol, and corrected for its size", "program": "VASP 6.6.1, with our DFT code for the band gap and the permittivities, and pydefect 0.10.1 for the correction", "known_error": "Only two deep acceptors' levels were checked, which were 0.06 and 0.13 eV deeper than measured; it binds localised holes less deeply than our study in r²SCAN, by up to 2 eV in the widest gaps."}, "notes": ["Charges from +1 to −1 were calculated, in a supercell of 93 atoms whose images lie 9.6 Å apart. There, at one mean-value k-point, away from Γ, VASP relaxed ten defect structures with PBEsol, and then, with r²SCAN, the best at each charge that the defect held. A relaxation stops, often at its first step in the second functional, once it is predicted to gain under 4 meV more in the first or 8 meV in the second, and that gain is counted. One that runs out of steps may have up to 50 meV left. The size correction (after Kumagai and Oba) uses a static permittivity of 5.1 to 6.6 by axis.", "This Li has no valence electron left to give once the defect's charge is −1, so at +1 the further holes are on the host's atoms. Only the nearest neighbours are listed, so longer bonds may be left out.", "The remaining notes are on the crystal's structure and ground state.", "The gap in r²SCAN is typically 20 to 30% too narrow, by our tests."], "caution": "Some of these results are doubtful; see the notes after them.", "values": {"host_band_gap_eV": 7.13, "stable_charges": [1, -1], "transition_levels": [{"charges": "+1/-1", "above_valence_band_eV": 1.32, "below_conduction_band_eV": 5.81}]}, "structure": {"cell": {"a": 6.835, "b": 7.364, "c": 7.549, "alpha": 80.39, "beta": 72.46, "gamma": 82.96}, "sites": [["K", "2i", 0.3898, 0.7611, 0.2008], ["Zn", "1a", 0, 0, 0], ["H", "2i", 0.113, 0.3133, 0.7837], ["H", "2i", 0.1278, 0.1747, 0.642], ["H", "2i", 0.2508, 0.4529, 0.0315], ["H", "2i", 0.4477, 0.2259, 0.4266], ["P", "2i", 0.179, 0.2232, 0.2539], ["P", "2i", 0.2502, 0.6873, 0.7409], ["O", "2i", 0.0487, 0.2084, 0.7657], ["O", "2i", 0.0626, 0.7345, 0.6484], ["O", "2i", 0.2079, 0.1046, 0.1027], ["O", "2i", 0.2432, 0.8242, 0.8697], ["O", "2i", 0.2417, 0.488, 0.8317], ["O", "2i", 0.2661, 0.1433, 0.413], ["O", "2i", 0.2671, 0.4153, 0.1639], ["O", "2i", 0.4343, 0.7099, 0.5591]], "relaxed_in": "r²SCAN", "starting_structure": "a measured one from the Crystallography Open Database"}, "ground_state": {"method": "r²SCAN", "program": "our DFT code", "energy_above_hull_meV_per_atom": 0, "magnetic_order": "none"}, "notes_on_the_results": {"notes": ["VASP then ran HSE06 on three of the defect's structures and on the perfect cell, with the atoms held. Those are the states that were stable in r²SCAN or might become so, and the hybrid hasn't tested any other charge. The valence-band top is the perfect cell's highest level, moved by r²SCAN's step from its k-point to the true top, and the gap of 7.1 eV is HSE06's by our DFT code.", "As the Fermi level rises through the gap, the defect's charge goes from +1 to −1. (+1/−1) lies 1.32 eV above the valence-band top and 5.81 eV below the conduction-band bottom. It takes more than one electron at once (negative U), and there the charge 0 lies 0.19 eV higher.", "Counting from the valence-band top, the study from r²SCAN's energies, in the same gap, has (+1/0) unsettled at 0.25 eV; (0/−1) at 2.23 eV. That study's energy at a charge of 0 isn't plain r²SCAN's, whose self-interaction tends to spread a carrier. The trapped hole's energy is taken from its orbital, as calculated in the same structure without that carrier.", "At a charge of −1, it has 6 O at 2.12 to 2.18 Å, where Zn had 6 O at 2.08 to 2.11 Å. At a charge of +1, it has 6 O at 1.95 to 2.27 Å, where Zn had 6 O at 2.08 to 2.11 Å, and lies 0.3 Å off the site, and one O atom has moved 1.2 Å off its site, and two O have formed a bond of 1.48 Å.", "At a charge of +1, HSE06 leaves a force of 1.0 eV/Å, net of any in the perfect cell, on an atom, so that state might gain up to some tenths of an eV by relaxing. With self-interaction taken out, the study in r²SCAN traps a hole 2.23 eV from the valence-band top, at a charge of 0. Methods can differ by half an eV or more on such a carrier, even on one structure.", "HSE06 often makes so wide a gap too narrow, by a few tenths of an eV or, in the widest, by over 2 eV, so levels may lie further from one edge or both than is given, and one just inside the true gap may be missed."]}, "run_times": {"this_property": ["Our DFT code, r²SCAN single point (31 atoms, 36 k-points): 9 s on 16 vCPUs (AMD EPYC).", "Our DFT code, HSE06 single point with band energies (31 atoms, 3×3×3 k-mesh, bands at 1 k-point): 2.9 min on 16 vCPUs (AMD EPYC).", "Our DFT code, r²SCAN single point with band energies (31 atoms, 60 k-points, bands at 4 k-points): 11 s on 16 vCPUs (AMD EPYC).", "Our DFT code, r²SCAN DFPT Γ-point phonons, permittivity and Born charges with their ground state (31 atoms, 36 k-points, further k-points of its own for the field's response): 97 s on 16 vCPUs (AMD EPYC).", "pydefect, finite-size charge corrections, 20 runs: 2 to 4 s each on 4 vCPUs, summing to 49 s.", "Its runs, timed or not, include those on the perfect crystal, and the semilocal search for the defect's structures."]}}